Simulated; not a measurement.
{"formula": "Ag2SeO3", "space_group": "P2_1/c", "property": "point defect", "of": {"defect": "Ag vacancy", "site": ["Ag", "4e", 0.2217, 0.7492, 0.0965]}, "method": {"name": "HSE06 supercell at one k-point, with the atoms held where r²SCAN left them after a search in PBEsol, and corrected for its size", "program": "VASP 6.6.1, with our DFT code for the band gap and the permittivities, and pydefect 0.10.1 for the correction", "known_error": "This sort of defect wasn't checked systematically, but donors' levels deeper than 0.1 eV were 0.3 eV from measured ones on average, and anion vacancies' 0.5 eV; it binds localised holes less deeply than our study in r²SCAN, by up to 2 eV in the widest gaps."}, "notes": ["Charges from +1 to −1 were calculated, in a supercell of 96 atoms whose images lie 11.9 Å apart. There, at one mean-value k-point, away from Γ, VASP relaxed twelve defect structures with PBEsol, and then, with r²SCAN, the best at each charge that the defect held. A relaxation stops, often at its first step in the second functional, once it is predicted to gain under 4 meV more in the first or 8 meV in the second, and that gain is counted. One that runs out of steps may have up to 50 meV left. The size correction (after Kumagai and Oba) uses a static permittivity of 8.4 to 11.7 by axis. Of two sites it is on the one that is lowest at a charge of −1, by 0.08 eV in PBEsol. Its other charges were started only there, and on another site its levels may differ.", "The remaining notes are on the crystal's structure and ground state.", "r²SCAN puts Cu's and Ag's filled d levels too high, so such a compound's gap is typically 0.8 to 1.5 eV too narrow, and can close."], "caution": "Some of these results are doubtful; see the notes after them.", "structure": {"cell": {"a": 4.821, "b": 10.358, "c": 6.986, "beta": 89.7}, "sites": [["Ag", "4e", 0.2293, 0.0848, 0.1271], ["Ag", "4e", 0.2217, 0.7492, 0.0965], ["Se", "4e", 0.2515, 0.0924, 0.6578], ["O", "4e", 0.1034, 0.6064, 0.8557], ["O", "4e", 0.2739, 0.5347, 0.313], ["O", "4e", 0.3124, 0.2186, 0.812]], "relaxed_in": "r²SCAN", "starting_structure": "a calculated one from the Materials Project"}, "values": {"host_band_gap_eV": 3.35, "stable_charges": [0, -1], "further_charges_may_be_stable": true, "transition_levels": [{"charges": "0/-1", "above_valence_band_eV": null, "below_conduction_band_eV": null}]}, "ground_state": {"method": "r²SCAN", "program": "our DFT code", "energy_above_hull_meV_per_atom": 0, "magnetic_order": "none"}, "notes_on_the_results": {"notes": ["VASP then ran HSE06 on two of the defect's structures and on the perfect cell, with the atoms held. Those are the states that were stable in r²SCAN or might become so, and the hybrid hasn't tested any other charge. The valence-band top is the perfect cell's highest level, moved by r²SCAN's step from its k-point to the true top, and the gap of 3.3 eV is HSE06's by our DFT code.", "As the Fermi level rises through the gap, the defect's charge goes from 0 to −1. (0/−1) isn't settled: at a charge of 0, the study in r²SCAN, with self-interaction taken out, traps its hole, and the hybrid binds it less than that study does, and by under 0.6 eV if at all, on a structure from that study. It isn't known whether the defect can turn positive.", "Counting from the valence-band top, the study from r²SCAN's energies, in the same gap, has (0/−1) at 0.84 eV. That study's energy at a charge of 0 isn't plain r²SCAN's, whose self-interaction tends to spread a carrier. The trapped hole's energy is taken from its orbital, as calculated in the same structure without that carrier.", "At a charge of −1, its 5 nearest O (at first 2.31 to 2.70 Å away) move by up to 0.3 Å outwards.", "With self-interaction taken out, the study in r²SCAN traps a hole 0.84 eV from the valence-band top, at a charge of 0. Methods can differ by half an eV or more on such a carrier, even on one structure.", "These further numbers aren't settled. A state at a charge of 0 isn't counted, since a carrier is bound less than in r²SCAN with its self-interaction taken out. If it is counted, then by HSE06's own states, at 0 and −1, (0/−1) lies 0.45 eV above the valence-band top.", "No starting structure put a second hole into the first one's distortion, so a state with two may lie lower than any here, which would deepen its level or add one.", "HSE06 often makes so wide a gap too narrow, by a few tenths of an eV or, in the widest, by over 2 eV, so levels may lie further from one edge or both than is given, and one just inside the true gap may be missed."]}, "run_times": {"this_property": ["Our DFT code, r²SCAN single point (24 atoms, 36 k-points): 17 s on 4 vCPUs (AMD EPYC).", "Our DFT code, HSE06 single point with band energies (24 atoms, 45 k-points, bands at 3 k-points): 5.8 min on 16 vCPUs (AMD EPYC).", "Our DFT code, r²SCAN single point with band energies (24 atoms, 72 k-points, bands at 4 k-points): 13 s on 16 vCPUs (AMD EPYC).", "Our DFT code, r²SCAN DFPT Γ-point phonons, permittivity and Born charges with their ground state (24 atoms, 48 k-points, further k-points of its own for the field's response): 2.4 min on 16 vCPUs (AMD EPYC).", "pydefect, finite-size charge corrections, 20 runs: 2 to 4 s each on 4 vCPUs, summing to 58 s.", "Its runs, timed or not, include those on the perfect crystal, and the semilocal search for the defect's structures."]}}